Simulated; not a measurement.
{"formula": "CaY2Pd", "space_group": "Cmcm", "property": "relaxed structure and formation energy", "method": {"name": "r²SCAN", "program": "dft", "known_error": "On alloys and other crystals with few anions or none in our tests, it missed measured formation enthalpies by 0.05 eV per atom and volumes by 1.5% on average. Its competing phases and elements may have used any of our builds. Put on one zero, their energies agreed within 0.13 meV per atom in nine of ten, but about one magnetic run in fifty ended in another state."}, "notes": ["A learned potential took the relaxation's first steps, and DFT finished it. No distortion of lower symmetry was looked for, except any that an order of spins or orbitals brings, so the crystal may be unstable against one.", "The hull is built from a list of measured and predicted phases of these elements, in the same method. Most of those were relaxed by a learned potential and then loosely by DFT, which in a few left the potential's cell as it was.", "In our tests the cohesive energies of 22 transition metals missed by 0.4 eV per atom on average, and a compound carries its elements' errors in proportion.", "The states at the Fermi level are averaged over about 0.1 eV.", "The formation energy is relative to fcc Ca, hcp Y (ferromagnetic in r²SCAN, unlike the real metal; the moments lower that metal by about 40 meV per Y atom) and fcc Pd (ferromagnetic in r²SCAN, unlike the real metal; the moments lower that metal by about 10 meV per Pd atom).", "Our list of phases has no other structure of this formula, so none was compared.", "r²SCAN can give a metal moments that are too large, or that the real one lacks, and can choose the wrong order."], "caution": "Some of these results are doubtful; see the notes after them.", "values": {"formation_energy_eV_per_atom": -0.403, "energy_above_hull_meV_per_atom": 67, "cohesive_energy_eV_per_atom": 4.01, "band_gap_eV": 0.0, "states_at_fermi_level_per_eV_per_atom": 0.87, "unenhanced_sommerfeld_coefficient_mJ_per_K2_per_mol_of_atoms": 2.05, "density_g_per_cm3": 4.62, "volume_Å3_per_atom": 29.15, "magnetic_order": "ferromagnetic", "kind_of_order_is_decided_in_this_method": false, "net_moment_μB_per_formula_unit": 1.29, "dimensions_of_bonding": 3, "is_polar": false, "nearest_neighbours_Å": {"Y–Pd": 2.89, "Ca–Pd": 3.09}, "neighbours": {"Ca": "3 Pd (2 at 3.09 and 1 at 3.90 Å, the nearest two 78° apart), 8 Y (4 at 3.66 and 4 at 3.80 Å) and 2 Ca at 3.90 Å", "Y": "3 Pd (2 at 2.89 and 1 at 3.31 Å, the nearest two 85° apart), 3 Y (2 at 3.51 and 1 at 3.57 Å) and 4 Ca (2 at 3.66 and 2 at 3.80 Å)", "Pd": "6 Y (4 at 2.89 and 2 at 3.31 Å), 3 Ca (2 at 3.09 and 1 at 3.90 Å) and 2 Pd at 3.90 Å"}, "lowest_mixture_of_other_formulas": [{"formula": "Y3Pd", "space_group": "Pnma", "share_of_atoms": 0.5, "formation_energy_eV_per_atom": -0.481, "structure_is_from": "the Materials Project"}, {"formula": "YPd", "space_group": "Cmcm", "share_of_atoms": 0.25, "formation_energy_eV_per_atom": -0.921, "structure_is_from": "the Materials Project"}, {"formula": "Ca", "share_of_atoms": 0.25}], "energy_above_that_mixture_meV_per_atom": 67}, "structure": {"cell": {"a": 3.904, "b": 12.59, "c": 9.486}, "sites": [["Ca", "4c", 0, 0.0722, 0.25], ["Y", "8f", 0, 0.3558, 0.0619], ["Pd", "4c", 0, 0.7623, 0.25]], "relaxed_in": "r²SCAN", "before_relaxation": {"source": "a calculated one from the Alexandria database", "space_group": "Cmcm", "cell": {"a": 3.975, "b": 12.403, "c": 9.374}, "sites": [["Ca", "4c", 0, 0.0656, 0.25], ["Y", "8f", 0, 0.3573, 0.0604], ["Pd", "4c", 0, 0.7646, 0.25]]}}, "notes_on_the_results": {"notes": ["The magnetic order is undecided, since a rougher run with opposed spins, which are slight within the atomic spheres, ended near or below parallel spins and wasn't followed up."]}, "run_times": {"relaxation_and_ground_state": ["The learned potential PET-MAD, first guess at the structure, which DFT may not use (8 atoms): 15 s on 4 vCPUs (AMD EPYC).", "r²SCAN single point, 5 runs (8 atoms): from 15 s (240 k-points, light settings) to 76 s (240 k-points, spin-polarised, light settings) on 4 vCPUs (AMD EPYC), summing to 3.5 min.", "r²SCAN single point, 15 runs (spin-polarised): from 11 s (8 atoms, 288 k-points, light settings) to 3.0 min (32 atoms, 72 k-points, light settings) on 16 vCPUs (AMD EPYC), summing to 12 min.", "r²SCAN relaxation, 2 runs (spin-polarised, 6 steps): 22 s (8 atoms, 160 k-points) and 75 s (16 atoms, 80 k-points) on 16 vCPUs (AMD EPYC).", "r²SCAN single point with band energies (8 atoms, 480 k-points, bands at 168 k-points, spin-polarised): 28 s on 16 vCPUs (AMD EPYC).", "Together these used 4.0 vCPU-hours."]}}